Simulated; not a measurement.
{"formula": "CoRhAs", "space_group": "F-43m", "property": "orbital make-up of the electronic states", "method": {"name": "r²SCAN, with Löwdin's projections of the states", "program": "our DFT code", "known_error": "In our tests on 61 crystals, our DFT code and VASP agreed within 0.05 eV on a centre and 1 point on a share nine times in ten, but another choice of orbitals often changes a share by 10 to 60% of itself, and typically moves a centre by 0.1 eV, or by 0.3 for an early metal's d and 0.7 for a metal's p."}, "notes": ["Our DFT code projects the states on free atoms' orbitals, made orthogonal by Löwdin's method, and our own script averages over energy, so counts and shares are approximate.", "A shell's centre is the mean energy of the middle 80% of its filled states, over all its element's atoms, and its marks are the means around their 10% and 90% points. Its count includes its share of the bonds, so a formally empty shell has one too.", "Energies are from the Fermi level, and states are counted down to −12 eV, or −17 for As 4s and As 4p. A shell may have gaps between its marks, so its centre is a mean and needn't be a level. Weight in a distant band can pull a mark far out, and the centre too.", "Densities of states are of both spins, and are converged to about 5%, except beside narrow peaks and in dips. Those at the Fermi level are averaged over about 0.1 eV, so beside a steep edge they take in its tail.", "The rest of the states lies in shells that aren't named, such as most elements' outer s, or in no orbital, as between the atoms. Most metals' empty p shells aren't projected on, so their neighbours' counts and shares take in part of that weight.", "The remaining notes are on the crystal's structure and ground state.", "r²SCAN puts the magnetic metals Cr, Fe and Co too low in energy beside many of their compounds, so one that has been made can seem unstable, most of all where that element is among its competing phases."], "caution": "The crystal's structure or ground state is in some doubt; see the notes after the results.", "values": {"filled_shells": {"Co 3d": {"electrons_per_atom": 7.9, "centre_eV": -1.74, "lower_mark_eV": -3.9, "upper_mark_eV": -0.6}, "Rh 4d": {"electrons_per_atom": 8.3, "centre_eV": -2.98, "lower_mark_eV": -5.6, "upper_mark_eV": -1.0}, "As 4s": {"electrons_per_atom": 1.5, "centre_eV": -12.73, "lower_mark_eV": -13.3, "upper_mark_eV": -8.4}, "As 4p": {"electrons_per_atom": 3.6, "centre_eV": -5.3, "lower_mark_eV": -6.7, "upper_mark_eV": -2.2}}, "states_at_the_fermi_level_per_eV_per_atom": 0.4, "mean_states_per_eV_per_atom_in_ranges_from_the_fermi_level": {"−1.5 to 0 eV": 1.26, "−0.3 to 0 eV": 0.45, "0 to 0.3 eV": 0.39, "0 to 1.5 eV": 0.53}, "shares_at_the_fermi_level_percent": {"Co 3d": 51, "Rh 4d": 25, "As 4p": 14, "As 4s": 2, "the rest": 8}, "states_at_the_fermi_level_per_eV_per_atom_of_its_element": {"Co 3d": 0.6, "Rh 4d": 0.3, "As 4s": 0.028, "As 4p": 0.17}}, "structure": {"cell": {"a": 5.566}, "sites": [["Co", "4a", 0, 0, 0], ["Rh", "4b", 0.5, 0.5, 0.5], ["As", "4c", 0.25, 0.25, 0.25]], "relaxed_in": "r²SCAN", "starting_structure": "a calculated one from the Open Quantum Materials Database"}, "ground_state": {"method": "r²SCAN", "program": "our DFT code", "energy_above_hull_meV_per_atom": 153, "magnetic_order": "antiferromagnetic"}, "notes_on_the_results": {"notes": ["Within 1.5 eV of the Fermi level the density of states, per eV and atom and averaged over about 0.1 eV, is highest (1.92) at the lower end of that range. Within 1.5 eV of the Fermi level it is lowest (0.30) at +0.55 eV.", "The remaining notes are on the crystal's structure and ground state.", "Another structure of this formula, one built by analogy with a form of NiRhAs, in space group P4/nmm, lies 45 meV per atom below the crystal.", "Another structure of this formula, a measured one (COD 1008977) in space group Pnma, lies 39 meV per atom below the crystal.", "Only some starts reach its moments, and DFT often gives such a metal moments that the real one lacks, so this one's may not be real."]}, "run_times": {"this_property": ["Our DFT code, r²SCAN single point with density of states (6 atoms, 11×11×11 k-mesh, 20×20×20 k-mesh for the density of states, spin-polarised): 91 s on 16 vCPUs (Intel Xeon)."]}}